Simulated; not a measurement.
{"formula": "FeNb2O6", "space_group": "P4_2/mnm", "property": "altermagnetism and spin splitting", "method": {"name": "r²SCAN+U (U = 2.5 eV on Fe)", "program": "dft", "known_error": "Its classing of a given order agreed with a second analysis for all 137 antiferromagnets in our tests, so it is as sure as the calculated order and structure."}, "notes": ["These values belong to the calculated collinear order, which may well not be the real one, and another order would have others.", "In the calculated order, spins are opposed in half of the Fe–Fe pairs at 4.78 Å and in half at 5.70 Å. The real crystal's pattern can be another.", "The remaining notes are on the crystal's structure and ground state.", "In our tests on oxides, the gap in r²SCAN with a U missed measured ones by 0.5 eV on average, and was about as often too wide as too narrow.", "r²SCAN+U can choose the wrong magnetic order, or give one to a crystal that really has none."], "structure": {"cell": {"a": 4.776, "c": 9.175}, "sites": [["Fe", "2a", 0, 0, 0], ["Nb", "4e", 0, 0, 0.3305], ["O", "4f", 0.311, 0.311, 0], ["O", "8j", 0.2934, 0.2934, 0.3209]], "relaxed_in": "r²SCAN+U (U = 2.5 eV on Fe)", "starting_structure": "a guess, made by putting other elements into another crystal's structure, and relaxing or resizing it with learned potentials"}, "values": {"is_altermagnet": false, "largest_spin_moment_within_a_sphere_μB": 3.49, "best_other_order_less_best_altermagnet_meV_per_magnetic_atom": -5.2}, "measured": ["Measured on FeNb2O6 (Pbcn): ordered moment 3.87 μB (for Fe, 4.2 K)."], "ground_state": {"method": "r²SCAN+U", "program": "dft", "energy_above_hull_meV_per_atom": 24, "magnetic_order": "antiferromagnetic"}, "notes_on_the_results": {"notes": ["It isn't an altermagnet, since a translation takes one spin's atoms to the other's, which makes the two spins' bands the same at every k-point. Of the orders that were searched, the best altermagnet lies 5.2 meV per Fe higher. That compares the best order of each sort on the structure and k-points of the search's rougher runs, and so leaves out what each gains by relaxing.", "The remaining notes are on the crystal's structure and ground state.", "The crystal lies 24 meV per atom above another structure of this formula, a measured one (COD 1008356) in space group Pbcn."]}}